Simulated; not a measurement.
{"formula": "Rb3Ce2MnS6", "space_group": "C2/m", "property": "relaxed structure and formation energy", "method": {"name": "r²SCAN+rVV10", "program": "dft", "known_error": "On compounds with a large volume per atom in our tests, it missed measured formation enthalpies by 0.06 eV per atom and volumes by 1.7% on average. Its competing phases and elements may have used any of our builds. Put on one zero, their energies agreed within 0.13 meV per atom in nine of ten, but about one magnetic run in fifty ended in another state."}, "notes": ["A learned potential took the relaxation's first steps, and DFT finished it. No distortion of lower symmetry was looked for, except any that an order of spins or orbitals brings, so the crystal may be unstable against one.", "The hull is built from a list of measured and predicted phases of these elements, in the same method. Most of those were relaxed by a learned potential and then loosely by DFT, which in a few left the potential's cell as it was.", "In our tests the cohesive energies of 22 transition metals missed by 0.4 eV per atom on average, and a compound carries its elements' errors in proportion.", "The states at the Fermi level are averaged over about 0.1 eV.", "A label such as Rb1 counts that element's sites, in the structure's order.", "Our list of phases has no other structure of this formula, so none was compared.", "r²SCAN leaves the 4f electron of trivalent Ce at the Fermi level, which can make an insulator a metal. A partly filled 4f shell has several states in r²SCAN, and a calculation can end in one that is up to 0.1 eV per atom above the lowest.", "Without a U, r²SCAN+rVV10 can turn an insulating sulfide or selenide with moments into a metal, as r²SCAN did GaV₄S₈ in our tests, though most such metals had no gap in HSE06 either.", "r²SCAN+rVV10 can give a metal moments that are too large, or that the real one lacks, and can choose the wrong order.", "The moment on Ce is the spin alone, without the orbital moment, which opposes the spin and is usually larger."], "caution": "Some of these results are doubtful; see the notes after them.", "values": {"formation_energy_eV_per_atom": -1.779, "energy_above_hull_meV_per_atom": 42, "cohesive_energy_eV_per_atom": 4.54, "band_gap_eV": 0.0, "states_at_fermi_level_per_eV_per_atom": 0.93, "unenhanced_sommerfeld_coefficient_mJ_per_K2_per_mol_of_atoms": 2.19, "density_g_per_cm3": 4.0, "volume_Å3_per_atom": 27.13, "magnetic_order": "antiferromagnetic", "kind_of_order_is_decided_in_this_method": false, "net_moment_μB_per_formula_unit": 0.0, "dimensions_of_bonding": 3, "is_polar": false, "nearest_neighbours_Å": {"Mn–S": 2.71, "Ce–S": 2.79, "Rb–S": 3.29}, "neighbours": {"Rb1": "6 S (4 at 3.29 and 2 at 3.36 Å) [RbS₆ octahedron, angles 74 to 106°]", "Rb2": "6 S (4 at 3.29 and 2 at 3.36 Å) [RbS₆ octahedron, angles 74 to 105°]", "Ce": "6 S at 2.79 Å [CeS₆ octahedron, angles 83 to 95°]", "Mn": "6 S at 2.71 Å [MnS₆ octahedron, angles 86 to 94°]", "S1": "1 Mn at 2.71 Å, 2 Ce at 2.79 Å and 3 Rb (2 at 3.29 and 1 at 3.36 Å)", "S2": "1 Mn at 2.71 Å, 2 Ce at 2.79 Å and 3 Rb (2 at 3.29 and 1 at 3.36 Å)"}, "lowest_mixture_of_other_formulas": [{"formula": "RbCeS2", "space_group": "R-3m", "share_of_atoms": 0.444, "formation_energy_eV_per_atom": -2.128, "structure_is_from": "the Materials Project"}, {"formula": "Rb2Mn3S4", "space_group": "Ibam", "share_of_atoms": 0.25, "formation_energy_eV_per_atom": -1.315, "structure_is_from": "the Materials Project"}, {"formula": "Rb2CeS3", "space_group": "C2/m", "share_of_atoms": 0.222, "formation_energy_eV_per_atom": -1.811, "structure_is_from": "Alexandria"}, {"formula": "RbCe2S6", "space_group": "Immm", "share_of_atoms": 0.083, "formation_energy_eV_per_atom": -1.725, "structure_is_by_analogy": true}], "energy_above_that_mixture_meV_per_atom": 42}, "structure": {"cell": {"a": 7.035, "b": 12.201, "c": 7.94, "beta": 107.21}, "sites": [["Rb", "2a", 0, 0, 0], ["Rb", "4g", 0, 0.3343, 0], ["Ce", "4h", 0, 0.1668, 0.5], ["Mn", "2d", 0, 0.5, 0.5], ["S", "4i", 0.2392, 0, 0.6915], ["S", "8j", 0.2262, 0.3381, 0.6921]], "relaxed_in": "r²SCAN+rVV10", "before_relaxation": {"source": "a calculated one from the Alexandria database", "space_group": "C2/m", "cell": {"a": 7.097, "b": 12.287, "c": 7.996, "beta": 107.19}, "sites": [["Rb", "2a", 0, 0, 0], ["Rb", "4g", 0, 0.3344, 0], ["Ce", "4h", 0, 0.1667, 0.5], ["Mn", "2d", 0, 0.5, 0.5], ["S", "4i", 0.2394, 0, 0.6894], ["S", "8j", 0.2248, 0.3384, 0.6894]]}}, "notes_on_the_results": {"notes": ["Through its 6 S, Ce shares edges with 3 Ce and 3 Mn. Through its 6 S, Mn shares edges with 6 Ce. That count leaves out Rb.", "The formation energy is relative to bcc Rb, fcc Ce, antiferromagnetic δ-Mn (lower in r²SCAN+rVV10 than its usual form) and orthorhombic S₈.", "The magnetic order is undecided, since the lowest states are too close to rank with confidence.", "Any gap is under 0.05 eV. Its Fermi level lies less than 0.1 eV above a gap of about 0.7 eV, with 2 electrons between them for every 24 atoms, and less than 0.1 eV below a gap of about 0.7 eV, with 2 holes between them for every 24 atoms."]}, "run_times": {"relaxation_and_ground_state": ["The learned potential PET-OMat, first guess at the structure, which DFT may not use (12 atoms): 15 s on 4 vCPUs (Intel Xeon).", "r²SCAN+rVV10 single point (12 atoms, 30 k-points, spin-polarised): 41 s on 4 vCPUs (Intel Xeon).", "r²SCAN+rVV10 single point, 11 runs (spin-polarised): from 13 s (12 atoms, 96 k-points, light settings) to 2.5 min (24 atoms, 144 k-points) on 16 vCPUs (Intel Xeon), summing to 6.6 min.", "r²SCAN+rVV10 relaxation (12 atoms, 135 k-points, spin-polarised, 4 steps): 38 s on 16 vCPUs (Intel Xeon).", "r²SCAN+rVV10 single point, 5 runs (spin-polarised): from 48 s (24 atoms, 48 k-points, light settings) to 5.7 min (12 atoms, 288 k-points) on 16 vCPUs (Intel Xeon), summing to 12 min.", "r²SCAN+rVV10 single point with band energies (24 atoms, 144 k-points, bands at 227 k-points, spin-polarised): 5.7 min on 16 vCPUs (Intel Xeon).", "Together these used 6.6 vCPU-hours."]}}